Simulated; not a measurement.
{"formula": "C12H24INaO6", "space_group": "R-3", "property": "band gap under pressure", "method": {"name": "r²SCAN+rVV10, from cells of slightly less and more volume with the shape and atoms relaxed, at 0 K", "program": "dft", "known_error": "In our tests of r²SCAN on nine mostly stiff crystals without moments, the gap's dE/d ln V was on average 1.0 eV from the measured one and its dE/dP 7 meV per GPa, though a soft crystal's error per GPa can be many times that."}, "notes": ["The slopes leave out spin–orbit coupling, which can change them.", "The remaining notes are on the crystal's structure and ground state.", "The gap in r²SCAN+rVV10 is typically 20 to 30% too narrow, by our tests.", "With spin–orbit coupling a gap in r²SCAN+rVV10 is usually too narrow, so it needn't be nearer the real one than the gap without."], "caution": "The crystal's structure or ground state is in some doubt; see the notes after the results.", "structure": {"cell": {"a": 10.627, "c": 12.274}, "sites": [["Na", "3a", 0, 0, 0], ["H", "18f", -0.0008, 0.4863, 0.305], ["H", "18f", 0.0159, 0.8857, 0.2509], ["H", "18f", 0.0315, 0.7316, 0.2143], ["H", "18f", 0.0216, 0.7528, 0.7202], ["C", "18f", 0.0149, 0.5262, 0.3885], ["C", "18f", 0.0411, 0.2225, 0.7852], ["O", "18f", 0.0769, 0.2079, 0.8951], ["I", "3b", 0, 0, 0.5]], "relaxed_in": "r²SCAN+rVV10", "starting_structure": "a measured one from the Crystallography Open Database"}, "values": {"gap_slope_with_pressure_meV_per_GPa": 161, "gap_slope_with_log_volume_eV": -2.56, "least_direct_gap_slope_with_log_volume_eV": -2.6, "hydrostatic_bulk_modulus_GPa": 15.9}, "ground_state": {"method": "r²SCAN+rVV10", "program": "dft", "energy_above_hull_meV_per_atom": 199, "band_gap_eV": 4.87, "band_gap_with_spin_orbit_eV": 4.64, "magnetic_order": "none"}, "notes_on_the_results": {"notes": ["With 2% less and more volume (steps of 0.02 in ln V), and the shape and atoms relaxed, the pressure changes by +0.34 and −0.30 GPa, which is a bulk modulus of 15.9 GPa. Each 1% of volume changes a by 0.37% and c by 0.26%.", "The r²SCAN+rVV10 gap changes by +52 meV when squeezed and by −51 meV when stretched, so dE/d ln V is −2.56 eV and dE/dP is 160.7 meV per GPa.", "The least direct gap changes by +53 meV when squeezed and by −51 meV when stretched, so its dE/d ln V is −2.60 eV and its dE/dP is 163.2 meV per GPa.", "The remaining notes are on the crystal's structure and ground state.", "Its volume ends 5% smaller than in the measured structure from which it began."]}, "run_times": {"this_property": ["r²SCAN+rVV10 relaxation in a fixed cell, 7 runs (44 atoms, 108 k-points): from 10 s (2 steps) to 28 s (6 steps) on 16 vCPUs (AMD EPYC), summing to 1.9 min.", "r²SCAN+rVV10 single point with band energies, 3 runs (44 atoms, bands at 29 k-points): from 7 s (3×3×3 k-mesh) to 10 s (32 k-points) on 16 vCPUs (AMD EPYC), summing to 26 s.", "Together these used 37 vCPU-minutes."]}}